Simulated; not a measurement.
{"formula": "Ba8Sn2Bi", "space_group": "C2/m", "property": "magnetic ground state among collinear orders", "method": {"name": "r²SCAN", "program": "dft", "known_error": "On metals with no moment on V to Ni or in an f shell in our tests, it told rightly whether a magnet has a net moment or is an antiferromagnet in 4 of 7, gave moments to 7 of 18 that have no magnetic order, and made weak magnets' moments several times too large. Its competing phases and elements may have used any of our builds. Put on one zero, their energies agreed within 0.13 meV per atom in nine of ten, but about one magnetic run in fifty ended in another state."}, "notes": ["The moments are spins alone, and a site's is that within a sphere whose radius is about 0.4 of its atom's shortest bond.", "A label such as Ba1 counts that element's sites, in the structure's order.", "The values leave out spin–orbit coupling."], "caution": "Some of these results are doubtful; see the notes after them.", "structure": {"cell": {"a": 23.699, "b": 5.74, "c": 8.127, "beta": 104.76}, "sites": [["Ba", "4i", 0.0944, 0, 0.4426], ["Ba", "4i", 0.1672, 0, 0.9903], ["Ba", "4i", 0.2765, 0, 0.6665], ["Ba", "4i", 0.4618, 0, 0.2003], ["Sn", "4i", 0.3184, 0, 0.2683], ["Bi", "2a", 0, 0, 0]], "relaxed_in": "r²SCAN", "starting_structure": "a calculated one from the Alexandria database"}, "values": {"magnetic_order": "antiferromagnetic", "kind_of_order_is_decided_in_this_method": true, "net_moment_μB_per_formula_unit": 0.0, "site_moments_μB": {"Ba1": [0.05, -0.05], "Ba2": [0.07, -0.07], "Ba3": [0.15, -0.15], "Ba4": [0.08, -0.08]}, "list_of_orders": [{"order": "the ground state's order (spins opposed in none of the Ba3–Ba3 pairs at 3.92 Å, all at 6.53 Å and all at 10.72 Å)", "energy_meV_per_magnetic_atom": -29}, {"order": "spins opposed in all of the Ba3–Ba3 pairs at 3.92 Å, none at 6.53 Å and all at 10.72 Å", "energy_meV_per_magnetic_atom": -21}, {"order": "spins opposed in none of the Ba3–Ba3 pairs at 3.92 Å, none at 6.53 Å and half at 10.72 Å", "energy_meV_per_magnetic_atom": -6.4}, {"order": "parallel spins", "energy_meV_per_magnetic_atom": 0}]}, "ground_state": {"method": "r²SCAN", "program": "dft", "energy_above_hull_meV_per_atom": 59}, "notes_on_the_results": {"notes": ["By their coarse meshes of k-points, the list's energies can be several meV off.", "Spins are parallel out to 3.93 Å, and opposed in all of the Ba4–Ba4 pairs at 4.11 Å and in none at 4.74 Å. DFT often gives a metal weak moments that the real one lacks, so this one's may not be real.", "This is the lowest state found from 12 collinear starts. The list's distances and energies, per magnetic atom, are from rougher runs with fewer k-points, on the structure relaxed from parallel spins. With the two compared states relaxed and with the full k-points, this state lies 32 meV per magnetic atom below parallel spins. Most of the moment lies outside the spheres of the atoms that count as magnetic, so these energies aren't couplings between those atoms' spins. The list leaves out further states, from +36 up. The atoms that count as magnetic here are half of the Ba."]}}